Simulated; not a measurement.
{"formula": "Cu6Zn3Sn3Se4S8", "space_group": "Cm", "property": "surface energy and band edges", "of": {"face": "(1 0 -2)", "terminations": ["SeS8, with 3 Se at 0.17 Å beneath it as cut", "Cu6Zn3Sn3, with 3 Se at 0.68 Å beneath it as cut"]}, "method": {"name": "r²SCAN on a slab", "program": "dft"}, "notes": ["The cut breaks 3.8 Cu–S (2.28 to 2.29 Å), 1.9 Sn–Se (2.55 Å), 1.3 Zn–S (2.35 Å) and 0.6 Zn–Se (2.45 Å) bonds per nm², for the two new faces together.", "The slab's two sides differ, so its energy and stress are their means, and any pair of numbers is in the order of the terminations.", "The slab is bare and stoichiometric. A learned potential (PET-OMat) chose its cut.", "The values leave out spin–orbit coupling.", "The remaining notes are on the crystal's structure and ground state.", "r²SCAN puts Cu's and Ag's filled d levels too high, so such a compound's gap is typically 0.6 to 1.1 eV too narrow, and can close."], "caution": "Some of these results are doubtful; see the notes after them.", "structure": {"cell": {"a": 7.799, "b": 7.742, "c": 17.033, "beta": 103.3}, "sites": [["Cu", "4b", 0, 0.2345, 0], ["Cu", "4b", 0.1628, 0.2498, 0.3289], ["Cu", "4b", 0.3354, 0.2361, 0.6698], ["Zn", "2a", 0.1785, 0, 0.8422], ["Zn", "2a", 0.507, 0, 0.5133], ["Zn", "2a", 0.8412, 0, 0.1723], ["Sn", "2a", 0.0023, 0, 0.5086], ["Sn", "2a", 0.3323, 0, 0.1702], ["Sn", "2a", 0.6662, 0, 0.8401], ["Se", "2a", 0.2189, 0, 0.4168], ["Se", "2a", 0.5495, 0, 0.0791], ["Se", "2a", 0.695, 0, 0.4161], ["Se", "2a", 0.8852, 0, 0.7499], ["S", "2a", 0.0335, 0, 0.084], ["S", "2a", 0.3686, 0, 0.7529], ["S", "4b", 0.0493, 0.2551, 0.5973], ["S", "4b", 0.2141, 0.2437, 0.9275], ["S", "4b", 0.3772, 0.2565, 0.2578]], "relaxed_in": "r²SCAN", "starting_structure": "a calculated one from the Materials Project", "slab": {"atoms": 144, "thickness_A": 19.1, "surface_cell": {"a": 7.74, "b": 20.28, "gamma": 90.0}}}, "values": {"mean_surface_energy_J_per_m2": null, "ionisation_energy_eV": null, "electron_affinity_eV": null}, "ground_state": {"method": "r²SCAN", "program": "dft", "energy_above_hull_meV_per_atom": 18, "magnetic_order": "none"}, "notes_on_the_results": {"notes": ["As cut, the slab seems to have an electric field inside, from a polar cut or from charge that passes between its sides, and it wasn't relaxed. Another termination of this face needn't have one. Such a field tilts a slab's levels, and makes its energy depend on its thickness. So its figures are unreliable, and none is given as a value.", "The remaining notes are on the crystal's structure and ground state.", "The ground state's band edges weren't searched for again with spin–orbit coupling, so its gap with that may be too wide."], "on_the_method": {"known_error": "None applies, since it gives no value."}}, "run_times": {"this_property": ["The learned potential PET-OMat, first guess at the structure, which DFT may not use (24 atoms): 11 s on 4 vCPUs (AMD EPYC).", "The learned potential PET-OMat, screening and relaxations of candidate slabs, 7 runs: from 64 s (at most 128 atoms, 1 face) to 5.0 min (at most 128 atoms, 15 faces) on 16 vCPUs (AMD EPYC), summing to 15 min.", "r²SCAN single point, 42 runs: from 31 s (24 atoms, 72 k-points) to 12 min (120 atoms, 28 k-points, cell with vacuum) on 16 vCPUs (AMD EPYC), summing to 3.0 h.", "r²SCAN relaxation in a fixed cell, 12 runs (cell with vacuum): from 95 s (72 atoms, 6 k-points, 5 steps) to 18 min (120 atoms, 15 k-points, 6 steps) on 16 vCPUs, summing to 72 min.", "HSE06 single point with band energies (24 atoms, 48 k-points, bands at 1 k-point): 65 s on 32 vCPUs (AMD EPYC).", "HSE06 single point (24 atoms, 48 k-points): 5.1 min on 32 vCPUs (AMD EPYC).", "HSE06 single point with band energies (24 atoms, 48 k-points, bands at 5 k-points): 2.1 min on 32 vCPUs (AMD EPYC).", "r²SCAN single point with band energies (24 atoms, 48 k-points, bands at 1 k-point): 22 s on 16 vCPUs (AMD EPYC).", "HSE06 single point, 4 runs (72 atoms, cell with vacuum): from 15 min (6 k-points) to 18 min (9 k-points) on 16 vCPUs (AMD EPYC), summing to 65 min.", "Together these used 93 vCPU-hours.", "These runs were for 9 cuts of its faces together."]}}